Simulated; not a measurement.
{"formula": "CuNi2Te3", "space_group": "P2_1/m", "property": "relaxed structure and formation energy", "method": {"name": "r²SCAN+rVV10", "program": "dft", "known_error": "On layered crystals in our tests, it missed measured formation enthalpies by 0.08 eV per atom and volumes by 1.9% on average. Its competing phases and elements may have used any of our builds. Put on one zero, their energies agreed within 0.13 meV per atom in nine of ten, but about one magnetic run in fifty ended in another state."}, "notes": ["A learned potential took the relaxation's first steps, and DFT finished it. No distortion of lower symmetry was looked for, except any that an order of spins or orbitals brings, so the crystal may be unstable against one.", "The values with spin–orbit coupling rest on a further run, with no atom moved. All the others leave it out.", "The hull is built from a list of measured and predicted phases of these elements, in the same method. Most of those were relaxed by a learned potential and then loosely by DFT, which in a few left the potential's cell as it was.", "In our tests the cohesive energies of 22 transition metals missed by 0.4 eV per atom on average, and a compound carries its elements' errors in proportion.", "The states at the Fermi level are averaged over about 0.1 eV.", "A label such as Ni1 counts that element's sites, in the structure's order.", "The formation energy is relative to fcc Cu, ferromagnetic fcc Ni and trigonal Te.", "Our list of phases has no other structure of this formula, so none was compared."], "values": {"formation_energy_eV_per_atom": -0.12, "energy_above_hull_meV_per_atom": 75, "cohesive_energy_eV_per_atom": 3.7, "band_gap_eV": 0.0, "states_at_fermi_level_per_eV_per_atom": 0.53, "unenhanced_sommerfeld_coefficient_mJ_per_K2_per_mol_of_atoms": 1.24, "density_g_per_cm3": 7.38, "volume_Å3_per_atom": 21.14, "magnetic_order": "none", "formation_energy_with_spin_orbit_eV_per_atom": -0.116, "band_gap_with_spin_orbit_eV": 0.0, "states_at_fermi_level_with_spin_orbit_per_eV_per_atom": 0.52, "dimensions_of_bonding": 2, "is_polar": false, "nearest_neighbours_Å": {"Ni–Te": 2.41, "Cu–Te": 2.52}, "neighbours": {"Cu": "4 Te (1 at 2.52, 2 at 2.58 and 1 at 2.59 Å), 2 Cu at 2.65 Å and 2 Ni at 2.77 Å [CuTe₄ tetrahedron, angles 89 to 119°]", "Ni1": "4 Te (1 at 2.41, 2 at 2.47 and 1 at 2.56 Å) and 5 Ni (2 at 2.50, 1 at 2.64 and 2 at 2.68 Å) [NiTe₄ tetrahedron, angles 93 to 121°]", "Ni2": "5 Te (1 at 2.60, 2 at 2.66 and 2 at 2.70 Å), 3 Ni (1 at 2.64 and 2 at 2.68 Å) and 2 Cu at 2.77 Å", "Te1": "3 Cu (2 at 2.58 and 1 at 2.59 Å) and 1 Ni at 2.60 Å", "Te2": "5 Ni (2 at 2.47, 1 at 2.56 and 2 at 2.66 Å)", "Te3": "3 Ni (1 at 2.41 and 2 at 2.70 Å) and 1 Cu at 2.52 Å"}, "lowest_mixture_of_other_formulas": [{"formula": "Ni3Te4", "space_group": "Fd-3m", "share_of_atoms": 0.583, "formation_energy_eV_per_atom": -0.23, "structure_is_by_analogy": true}, {"formula": "NiTe2", "space_group": "P-3m1", "share_of_atoms": 0.25, "formation_energy_eV_per_atom": -0.245, "structure_is_from": "the Materials Project"}, {"formula": "Cu", "share_of_atoms": 0.167}], "energy_above_that_mixture_meV_per_atom": 75}, "structure": {"cell": {"a": 7.494, "b": 3.603, "c": 9.835, "beta": 107.2}, "sites": [["Cu", "2e", 0.1037, 0.25, 0.0872], ["Ni", "2e", 0.5433, 0.25, 0.4278], ["Ni", "2e", 0.7145, 0.25, 0.7036], ["Te", "2e", 0.0743, 0.25, 0.818], ["Te", "2e", 0.2269, 0.25, 0.4782], ["Te", "2e", 0.4556, 0.25, 0.1716]], "relaxed_in": "r²SCAN+rVV10", "before_relaxation": {"source": "a calculated one from the Open Quantum Materials Database", "space_group": "P2_1/m", "cell": {"a": 7.493, "b": 3.655, "c": 9.949, "beta": 106.85}, "sites": [["Cu", "2e", 0.0996, 0.25, 0.0877], ["Ni", "2e", 0.5448, 0.25, 0.4287], ["Ni", "2e", 0.7162, 0.25, 0.7034], ["Te", "2e", 0.0781, 0.25, 0.8155], ["Te", "2e", 0.2234, 0.25, 0.4776], ["Te", "2e", 0.4552, 0.25, 0.1732]]}}, "notes_on_the_results": {"notes": ["Through its 4 Te, Cu shares edges with 2 Cu and 2 Ni, and corners with 2 Cu (Cu–Te–Cu 89°) and 2 Ni. Through its 4 Te, Ni1 shares edges with 5 Ni, and corners with 1 Cu and 4 Ni (Ni–Te–Ni 93 to 121°). Through its 5 Te, Ni2 shares edges with 2 Cu and 5 Ni, and corners with 1 Cu and 2 Ni (Ni–Te–Ni 121°).", "The strongest bonds, judged by their lengths, form layers, and the shortest contact between those is Te–Te at 3.84 Å.", "No lower state came from starting with parallel or opposed spins."]}, "run_times": {"relaxation_and_ground_state": ["The learned potential PET-OMat, first guess at the structure, which DFT may not use (12 atoms): 12 s on 4 vCPUs (Intel Xeon).", "r²SCAN+rVV10 single point, 2 runs (12 atoms): 24 s (120 k-points, light settings) and 28 s (48 k-points, spin-polarised) on 4 vCPUs (Intel Xeon).", "r²SCAN+rVV10 single point, 16 runs (light settings): from 8 s (12 atoms, 144 k-points) to 59 s (24 atoms, 72 k-points, spin-polarised) on 16 vCPUs, summing to 7.5 min.", "r²SCAN+rVV10 relaxation, 2 runs (12 atoms): 19 s (150 k-points, 8 steps) and 43 s (336 k-points, 6 steps) on 16 vCPUs (Intel Xeon).", "r²SCAN+rVV10 single point with band energies (12 atoms, 168 k-points, bands at 261 k-points): 30 s on 16 vCPUs (Intel Xeon).", "r²SCAN+rVV10 single point with density of states (12 atoms, 70 k-points, 560-point k-mesh for the density of states): 15 s on 16 vCPUs (Intel Xeon).", "r²SCAN+rVV10+SOC single point with density of states (12 atoms, 70 k-points, 560-point k-mesh for the density of states): 52 s on 16 vCPUs (Intel Xeon).", "Together these used 2.8 vCPU-hours."]}}